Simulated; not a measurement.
{"fragment": "I", "formula": "I", "covered_by": "iPr-dad*, 1 in the cell, or 0.6 a nm²", "abbreviations": {"iPr-dad": "1,4-diisopropyl-1,4-diazabutadiene, C8H16N2"}, "face": "CoSi(100)", "about": "Part of a network of reactions for the thermal atomic layer deposition of CoSi on itself. The slab was cut from the crystal at rev-vdW-DF2's lattice (a = 4.419 Å), and is 7.5 Å thick, with its lowest 50% of atoms held and Co and Si outermost. In rev-vdW-DF2 it had the lowest surface energy, by only 1 to 3%, of 29 endings of 6 low-index faces that aren't polar, each in its smallest cell, at chemical potentials midway between those of the film's equilibria with its two neighbouring solids. In rev-vdW-DF2's tests of this slab with Cl, CO and an adatom, a finer k-mesh than the energies' moved an energy of adsorption by up to 0.008 eV (0.5%), a wider cell (where the site was the same) by 0.005 eV (0.3%), and more held layers by 0.01 eV (0.7%), where the percentages are of those energies' mean size. The clean slab has no moment in rev-vdW-DF2, but r²SCAN+rVV10 has a magnetic state that is 20 meV an atom lower, which isn't used.", "method": "Plane-wave PAW DFT in our DFT code. rev-vdW-DF2 made the structures and vibrations, from starts that learned potentials proposed, and r²SCAN+rVV10, optB88-vdW and RPBE are single points on those structures. optB88-vdW is close kin to rev-vdW-DF2, so their agreement shows little. RPBE has no dispersion, so it binds large fragments too weakly, to the slab and to each other. A star marks what is adsorbed. Energies are electronic, with no zero-point energy unless they say so. PET-MAD ran with D3 dispersion. The slab is Co64Si64, with its lowest 64 atoms held, in a cell of 1.56 nm² by 25 Å, with a dipole correction. Its k-mesh is 2×2 shifted for structures and 2×2 shifted for energies, which are extrapolated from a Gaussian smearing of 0.2 eV. Each energy had a search for lower electronic states. rev-vdW-DF2's also tested for a magnet, and the other methods have spin only where it found one. In a bond or a structure the slab's atoms are marked (s) and the layer's (l), and z is from the slab's highest atom under the layer alone. Atoms count as bonded within 1.22 times the sum of their covalent radii plus 0.1 Å, and hollows of different stacking aren't told apart. Wavenumbers are with the slab held still, so by the reduced mass the stretch of a bond to one of its atoms is too low, by up to about half where that atom is much the lighter. The layer is held still too, so the stretch of a heavy atom's bond to one of its light atoms can be several times too low. The layer's copies are spectators, and whatever the equation names is added to them. Every structure has that same count, which stay whole on the slab but are arranged anew, and its energy is taken against the layer alone, as its own search arranged it, which needn't be the lowest way. What is added can squeeze the spectators into the rest of a small cell, which can cost more than on a wide face at this coverage. Only a metal atom that is added, bare or in a complex, may bond to spectators, and not if one of its ligands is their like. Any other bond to one counts as another species, and so as another step. Whether such a layer would form, or last at a process's temperature, isn't tested here.", "the_layer_alone_in_rev-vdW-DF2": {"copies_by_their_bonds": {"C to 1 Co; C to 1 Co and 1 Si; N to 1 Co and 1 Si; N to 1 Si": 1}}, "known_errors": ["Against 9 binding energies of H, O and small molecules on Ru, Rh and Ir, derived from measurements, the mean absolute error was 0.33 eV (29% of the mean size) in rev-vdW-DF2, 0.49 (43%) in r²SCAN+rVV10, 0.33 (29%) in optB88-vdW and 0.29 (25%) in RPBE. In rev-vdW-DF2, all of them were too strong. RPBE's error is mostly that of NH₃ and two alkanes, which it binds too weakly or not at all. In rev-vdW-DF2, 7 differences between them of over 0.2 eV (0.61 on average) were 25% off, and 100% had the right sign. So rev-vdW-DF2 missed our pass mark (0.2 eV and 25%, with differences under 50% off and 85% right in sign). Trends between faces are barely tested. No measured case had a halogen, a precursor or a large ligand, or was on Mo or a compound.", "That check is of clean faces. Among spectators only two values were checked, water's binding among O on Ru and CO's barrier to burning among O on Rh (with 0.44 of a layer, against the measured 0.5), and the mean absolute error was 0.18 eV (20% of the mean size) in rev-vdW-DF2, 0.33 (37%) in r²SCAN+rVV10, 0.18 (21%) in optB88-vdW and 0.27 (30%) in RPBE. These are too few for a pass.", "A lower arrangement may exist. A fragment that is no step's reactant has seldom had such a start.", "Of 161 random states and tops on covered faces, a search twice as long from another seed found one lower by over 0.1 eV for 29 (18%), by 1.12 eV at most, and only a higher one for 25. It found one for 1 of the 2 that had none.", "In 14 random cases with no spin in the narrower cells, VASP's r²SCAN+rVV10 gave the saddles' heights over their two ends within 0.008 eV of this program's on average (1.0% of their mean size), and 0.04 eV at worst."], "search": "The learned potential PET-MAD relaxed 72 starts, and then 32 changes to the lowest. Another learned potential relaxed the lowest again. DFT relaxed 4 of the proposed structures.", "reaction": "I(g) → I*", "its_energy_eV": {"covered": {"rev-vdW-DF2": -2.89, "r²SCAN+rVV10": -2.97, "optB88-vdW": -2.9, "RPBE": -2.22, "range": "0.75 eV, 27% of their mean size (0.08 eV without RPBE)", "signs": "agree"}, "clean": {"rev-vdW-DF2": -2.7, "r²SCAN+rVV10": -2.79, "optB88-vdW": -2.69, "RPBE": -2.19}}, "rise_from_the_clean_face_eV": {"rev-vdW-DF2": -0.19, "r²SCAN+rVV10": -0.18, "optB88-vdW": -0.21, "RPBE": -0.03, "range": "0.18 eV, 118% of their mean size (0.03 eV without RPBE)", "signs": "too near zero to tell"}, "in_rev-vdW-DF2": {"bonded": "I to 1 Co and 1 Si", "bonded_on_the_clean_face": "I to 1 Co and 1 Si", "bonds_to_the_slab_Å": {"I1–Co(s)": [2.58], "I1–Si(s)": [3.08]}, "bader_charge_e": -0.39, "work_function_eV": {"the_layer_alone": 3.91, "with_it": 4.25}, "moment_of_the_cell_μB": {"the_layer_alone": 0.19, "with_it": 0.25}, "wavenumbers_cm-1": "25 45 112", "to_the_nearest_spectators_Å": ["I1–H(l) 2.92"], "structure_Å": "I1 0.00 0.00 2.47; Si(s) 0.57 -1.70 -0.03; Co(s) -0.43 0.39 -0.04; H(l) -0.60 2.77 1.77"}, "notes": ["Some of the clean face's values are from a cell of another width."], "notes_on_the_results": {"doubts": ["I* has a moment, but r²SCAN+rVV10 would make the whole slab a magnet. So that method ran without spin, and its energy includes rev-vdW-DF2's change with spin, of -0.00 eV.", "The layer alone has a moment, but r²SCAN+rVV10 would make the whole slab a magnet. So that method ran without spin, and its energy includes rev-vdW-DF2's change with spin, of -0.00 eV."]}, "run_times": ["a search for a fragment's layers with the learned potential PET-MAD (284 atoms): 8,229 s on 16 vCPUs (AMD EPYC).", "anneals by molecular dynamics, and relaxations with a learned potential, and not DFT (154 atoms): 117 s on one shared H100.", "relaxations with a learned potential, and not DFT, 2 runs (154 to 155 atoms): 3 s each on one shared H100.", "rev-vdW-DF2 relaxation of a slab in our DFT code, 9 runs (154 to 155 atoms): 236 to 691 s each on 16 vCPUs (AMD EPYC, Intel Xeon).", "rev-vdW-DF2 single point on a slab in our DFT code, with a search for lower electronic states, 6 runs (154 to 155 atoms): 55 to 3,207 s each on 16 vCPUs (AMD EPYC, Intel Xeon).", "a search for a fragment's poses with the learned potential PET-MAD (129 atoms): 122 s on 16 vCPUs (Intel Xeon).", "a search for a fragment's poses among spectators with the learned potential PET-MAD (155 atoms): 607 s on 16 vCPUs (AMD EPYC).", "r²SCAN+rVV10 single point on a slab in our DFT code, with a search for lower electronic states, 2 runs (154 to 155 atoms): 295 to 317 s each on 16 vCPUs (Intel Xeon).", "optB88-vdW single point on a slab in our DFT code, with a search for lower electronic states, 2 runs (154 to 155 atoms): 801 to 1,054 s each on 16 vCPUs (AMD EPYC, Intel Xeon).", "RPBE single point on a slab in our DFT code, with a search for lower electronic states, 2 runs (154 to 155 atoms): 885 to 1,480 s each on 16 vCPUs (Intel Xeon).", "rev-vdW-DF2 force constants of an adsorbate by finite differences in our DFT code (155 atoms): 148 s on 16 vCPUs (AMD EPYC)."]}